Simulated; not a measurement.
{"formula": "Ca2Pt4ZnSi3", "space_group": "P-4m2", "property": "relaxed structure and formation energy", "method": {"name": "r²SCAN", "program": "our DFT code", "known_error": "On alloys and other crystals with few anions or none in our tests, it missed measured formation enthalpies by 0.05 eV per atom and volumes by 1.5% on average. Its competing phases and elements may have used one too. Put on one zero, their energies agreed within 0.13 meV per atom in nine of ten, but about one magnetic run in fifty ended in another state."}, "notes": ["A learned potential took the relaxation's first steps, and DFT finished it. No distortion of lower symmetry was looked for, except any that an order of spins or orbitals brings, so the crystal may be unstable against one.", "The values with spin–orbit coupling rest on a further run, with no atom moved. All the others leave it out. In our tests on six compounds, our DFT code and VASP differed by 0.01 eV per atom on average in the coupling's effect on the formation energy.", "The hull is built from a list of measured and predicted phases of these elements, in the same method. Most of those were relaxed by a learned potential and then loosely by DFT, which in a few left the potential's cell as it was.", "In our tests the cohesive energies of 22 transition metals missed by 0.4 eV per atom on average, and a compound carries its elements' errors in proportion.", "The states at the Fermi level are averaged over about 0.1 eV.", "A label such as Pt1 counts that element's sites, in the structure's order.", "The formation energy is relative to fcc Ca, fcc Pt, hcp Zn and diamond Si.", "Our list of phases has no other structure of this formula, so none was compared."], "values": {"formation_energy_eV_per_atom": -0.981, "energy_above_hull_meV_per_atom": 0, "cohesive_energy_eV_per_atom": 5.22, "band_gap_eV": 0.0, "states_at_fermi_level_per_eV_per_atom": 0.49, "unenhanced_sommerfeld_coefficient_mJ_per_K2_per_mol_of_atoms": 1.14, "density_g_per_cm3": 9.51, "volume_Å3_per_atom": 17.65, "magnetic_order": "none", "formation_energy_with_spin_orbit_eV_per_atom": -0.961, "band_gap_with_spin_orbit_eV": 0.0, "states_at_fermi_level_with_spin_orbit_per_eV_per_atom": 0.49, "dimensions_of_bonding": 3, "is_polar": false, "nearest_neighbours_Å": {"Pt–Si": 2.35, "Pt–Zn": 2.5, "Ca–Pt": 3.18}, "neighbours": {"Ca": "8 Pt (4 at 3.18 and 4 at 3.28 Å), 2 Zn at 3.23 Å and 6 Si at 3.23 Å [1 more Si at 3.77 Å]", "Pt1 and Pt2": "4 Si at 2.46 Å, 4 Pt at 2.99 Å and 4 Ca at 3.28 Å", "Pt3": "3 Si (1 at 2.35 and 2 at 2.50 Å), 2 Zn at 2.50 Å and 4 Ca at 3.18 Å", "Zn": "4 Pt at 2.50 Å, 4 Si at 2.99 Å and 4 Ca at 3.23 Å [distorted cuboctahedron]", "Si1": "4 Pt at 2.50 Å, 4 Zn at 2.99 Å and 4 Ca at 3.23 Å [distorted cuboctahedron]", "Si2": "5 Pt (1 at 2.35 and 4 at 2.46 Å) and 4 Ca at 3.23 Å [1 more Ca at 3.77 Å]"}, "shortest_distances_of_other_pairs_Å": {"Si–Si": 3.91}, "lowest_mixture_of_other_formulas": [{"formula": "CaPt2Si2", "space_group": "P4/nmm", "share_of_atoms": 0.5, "formation_energy_eV_per_atom": -1.013, "structure_is_by_analogy": true}, {"formula": "CaPt2ZnSi", "space_group": "P4/nmm", "share_of_atoms": 0.5, "formation_energy_eV_per_atom": -0.948, "structure_is_by_analogy": true}], "energy_above_that_mixture_meV_per_atom": 0}, "structure": {"cell": {"a": 4.222, "c": 9.899}, "sites": [["Ca", "2g", 0, 0.5, 0.2533], ["Pt", "1a", 0, 0, 0], ["Pt", "1b", 0.5, 0.5, 0], ["Pt", "2g", 0, 0.5, 0.6346], ["Zn", "1c", 0.5, 0.5, 0.5], ["Si", "1d", 0, 0, 0.5], ["Si", "2g", 0, 0.5, 0.8723]], "relaxed_in": "r²SCAN", "before_relaxation": {"source": "a calculated one from the Alexandria database", "space_group": "P-4m2", "cell": {"a": 4.231, "c": 10.064}, "sites": [["Ca", "2g", 0, 0.5, 0.2535], ["Pt", "1a", 0, 0, 0], ["Pt", "1b", 0.5, 0.5, 0], ["Pt", "2g", 0, 0.5, 0.6364], ["Zn", "1c", 0.5, 0.5, 0.5], ["Si", "1d", 0, 0, 0.5], ["Si", "2g", 0, 0.5, 0.8715]]}}, "notes_on_the_results": {"notes": ["The relaxed crystal is itself among the listed phases, one from Alexandria.", "No lower state came from starting with parallel or opposed spins."]}, "run_times": {"relaxation_and_ground_state": ["The learned potential PET-MAD, first guess at the structure, which DFT may not use (10 atoms): 20 s on 4 vCPUs (AMD EPYC).", "Our DFT code, r²SCAN single point, 9 runs (10 atoms): from 14 s (196 k-points, light settings) to 33 s (486 k-points) on 4 vCPUs (AMD EPYC), summing to 3.3 min.", "Our DFT code, r²SCAN single point, 3 runs (20 atoms, spin-polarised, light settings): from 19 s (98 k-points) to 35 s (108 k-points) on 16 vCPUs (AMD EPYC), summing to 86 s.", "Our DFT code, r²SCAN relaxation (10 atoms, 256 k-points, 4 steps): 11 s on 16 vCPUs (AMD EPYC).", "Our DFT code, r²SCAN single point with band energies (10 atoms, 256 k-points, bands at 126 k-points): 16 s on 16 vCPUs (AMD EPYC).", "Our DFT code, r²SCAN single point with density of states (10 atoms, 147 k-points, 1,176-point k-mesh for the density of states): 21 s on 4 vCPUs (AMD EPYC).", "Our DFT code, r²SCAN+SOC single point with density of states (10 atoms, 147 k-points, 1,176-point k-mesh for the density of states): 52 s on 16 vCPUs (AMD EPYC).", "Together these used 60 vCPU-minutes."]}}